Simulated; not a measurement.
{"formula": "Zr4NiP", "space_group": "P4/mcc", "property": "electric field gradients and quadrupole couplings", "method": {"name": "r²SCAN", "program": "our DFT code", "known_error": "In our tests on 74 crystals, 83 quadrupole couplings of various elements lay typically 10% from the measured ones, and within 25% four times in five, though small ones can be far off."}, "notes": ["The gradients are for atoms at rest. Vzz is the tensor's principal value of largest size. A coupling is the size of eQVzz/h, for the isotope's tabulated quadrupole moment Q (Stone, IAEA, INDC(NDS)-0833, 2021).", "The gradient at Ni is less sure than the known error says. In our repeats of gradients over 0.3 × 10²¹ V/m² that passed our other checks, our DFT code's and VASP's sizes differed by over a quarter at 17 of 48 sites of Ni and 12 of 44 of Ir, against 4% of all others."], "caution": "Some of these results are doubtful; see the notes after them.", "structure": {"cell": {"a": 6.45, "c": 5.35}, "sites": [["Zr", "8m", 0.1589, 0.3384, 0], ["Ni", "2a", 0, 0, 0.25], ["P", "2c", 0.5, 0.5, 0.25]], "relaxed_in": "r²SCAN", "starting_structure": "a calculated one from the Materials Project"}, "values": {"sites": {"Zr": {"Vzz_1e21_V_per_m2": 4.83, "asymmetry": 0.34, "isotope": "91Zr", "quadrupole_coupling_size_MHz": 20.6, "highest_NQR_line_MHz": 6.04}, "Ni": {"Vzz_1e21_V_per_m2": 2.82, "asymmetry": 0.0, "Vzz_axis": "along c (towards a neighbouring Ni)", "isotope": "61Ni", "quadrupole_coupling_size_MHz": 11.1, "highest_NQR_line_MHz": 5.53}, "P": {"Vzz_1e21_V_per_m2": 7.94, "asymmetry": 0.0}}}, "ground_state": {"method": "r²SCAN", "program": "our DFT code", "energy_above_hull_meV_per_atom": 84, "magnetic_order": "none"}, "notes_on_the_results": {"notes": ["By Löwdin's projections, Ni's d orbitals hold 8.77 electrons, and dxy + dx²−y² − (dxz + dyz)/2 − dz² is +0.10, with z along the axis of Vzz. These counts move charge from anions to cations, so they compare only between sites with like neighbours, and to about 0.03 electron. A positive imbalance makes Vzz more positive, but uneven p orbitals, which aren't counted, often outweigh it.", "At Zr and P, a coarser mesh of k-points may change the gradient by up to a quarter, or by 0.04 × 10²¹ V/m² where it is small."]}, "run_times": {"this_property": ["Our DFT code, r²SCAN single point with electric field gradients (12 atoms, 784 k-points): 9 s on 16 vCPUs (AMD EPYC).", "Our DFT code, r²SCAN single point with electric field gradients (12 atoms, 384 k-points): 20 s on 4 vCPUs (AMD EPYC).", "Our DFT code, r²SCAN single point (12 atoms, 384 k-points): 24 s on 4 vCPUs (AMD EPYC).", "Together these used 5.3 vCPU-minutes."]}}